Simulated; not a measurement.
{"property": "capture of carriers at a defect's level", "host": "monoclinic HfO₂", "formula": "HfO2", "space_group": "P2_1/c", "defect": "S on a site of O next to Sc on a site of Hf", "symbol": "S_O–Sc_Hf", "level": "(0/-1)", "lies_on": "site 2 of O's 2 kinds (3 Hf at a mean 2.08 Å in the crystal)", "series": ["Capture at the levels of S_O–Sc_Hf in monoclinic HfO₂", "Capture at the (0/-1) level of S_O in monoclinic HfO₂, alone and with a neighbouring defect", "Capture at the (0/-1) level of Sc_Hf in monoclinic HfO₂, alone and with a neighbouring defect"], "method": "Every value is calculated by DFT, and not measured, in our plane-wave PAW DFT code. Each is under its method's name: the screened hybrid HSE06; DD-r²SCAN, which is r²SCAN with a share of 1/ε∞ = 0.22 of unscreened exact exchange; the middle-range hybrid HISS; or plain r²SCAN, whose gap is too narrow. The cell has 144 sites, on r²SCAN's lattice, with one mean-value k-point and smooth cutoffs centred on 510 eV (HSE06 and HISS) and 540 eV (DD-r²SCAN and r²SCAN). Each charge's start came from a search of many sites, shapes and spins in r²SCAN and HSE06, on an earlier build. HSE06 relaxed those starts. To find two states that a downhill path joins, one charge's structure is then given the other charge and relaxed. Each method relaxed both states at those spins, and followed each along the line through the minima, with closed shells kept unpolarised. Lower electronic states were searched for at both minima's structures, and not at the other points. The points take a looser SCF tolerance than the default, which moved a test's energy by under 0.2 meV. Where the carrier leaves its orbital on the defect, the difference of the two curves is extended as a straight line. Levels have Kumagai and Oba's correction (Phys. Rev. B 89, 195205), and count from that method's own band edges. The ions beyond the cell are added, as a second vibration that a point charge displaces, to the relaxation energies, Huang–Rhys factors, light, barriers and cross-sections. Cross-sections follow Alkauskas, Yan and Van de Walle (Phys. Rev. B 90, 075202), on each method's anharmonic curves. All take HSE06's electron–phonon coupling with the bands within 26 meV of the edge, uncorrected for the cell's charge, and a point charge's Sommerfeld factor at HSE06's harmonic mean mass. That analysis is by our own code. There is no spin–orbit coupling, dispersion term, vibrational entropy or narrowing of the gap by vibrations.", "lab_check": {"result": "This kind missed most of the marks that were set before it was compared with measurements. Only its levels passed. The figures are HSE06's, mostly for Si, Ge and GaN, and no gate oxide or silicon nitride was checked.", "levels": "Passed in HSE06 and DD-r²SCAN, and missed in the other two. 55 of 57 were found, and missed by 0.13 eV on average (10% of the gap), and by up to 0.67. DD-r²SCAN's missed by 0.13, HISS's by 0.18 and r²SCAN's by 0.28. Differences within a host missed by 0.14 eV, which is 90% of their mean size, though those over 0.2 eV had the right sign in 93% of pairs. The only three in oxides (Ga₂O₃ and ZnO) were all about 0.4 eV too shallow (34 to 71% of their depth). HSE06's gaps of GaN and AlN are 8% too narrow, and the other hybrids' 5 to 16% too wide. Oxides' gaps may be further off.", "relaxation_energies": "Missed. 20 were too large by 0.17 eV on average (53% of the measured mean), as an offset and not a factor, and the other hybrids' were larger still. In GaN about 0.07 eV of that comes from how the measured ones are defined. Changes within a host were good to 28%, and those over 0.1 eV had the right sign in 96% of pairs. Ten phonon energies were 37% too low, largely as they leave out the ions beyond the cell.", "light": "Missed. All 16 energies were too low, by 0.45 eV on average (17%; DD-r²SCAN's missed by 12% and HISS's by 11%) and by up to 1.3 in ZnO, though changes over 0.2 eV within a host all had the right sign. Ten widths in GaN were within 11% on average, but their order was unreliable.", "cross_sections": "Missed badly. 30 of 44 got a value. The 16 that release under three times their relaxation energy were off by a median factor of 10, and by up to 10⁵. The other 14 were off by a median factor of about 6,000, and by up to 10¹⁰ or more, nearly all too low, as were all 7 at attractive centres.", "barriers": "Missed. The cross-sections' own had a value for only 11, which missed by 0.02 eV on average, or as much as their size. Of the 16 classical barriers on the curves, 8 were under 0.1 eV, and the rest were 0.12 to 2.3 eV. So a high barrier or a small cross-section here doesn't show that the real capture is slow."}, "known_error": "A random sample, of 69 levels of 25 defects, was repeated in HSE06 in a cell about twice as large, at one k-point. In gaps over 2 eV the levels moved by 0.3% of the gap on average, the relaxation energies by 1.5% of their mean and the barriers by 5% of theirs. In narrower gaps those were 1.3%, 7% and 27%, the last mostly in a few cases. Cross-sections typically moved under twofold, but at worst by over 10⁵ (in Ge). By the later, fuller set of those repeats, about one in nine distances between the minima, and one in seven Huang–Rhys factors, moved by 10% or more. Searching 26 crossings in all coordinates changed their barriers by about 20% of their mean, and lowered 5 by over 0.1 eV. In a small cell, VASP's HSE06 repeated 172 sums of the two relaxation energies to 0.3% of their mean in the wider gaps, and to 0.5% in the narrower. In one more it ended in another electronic state, and was 55% higher. A barrier that rests on an extended curve is rough. Searching 61 defects again, with three times the random moves, found a lower state at 7 of their 183 stable charges (4%).", "definitions": "Q is the mass-weighted distance along the straight line from the higher charge's minimum (x = 0) to the lower's (x = 1). A charge's relaxation energy is its energy at the other's structure above its own minimum. Its phonon energy is from the cell's curvature along Q about that minimum, and its Huang–Rhys factor counts the phonons in its relaxation. A barrier on the curves is the least classical energy at which the two states meet, with the carrier at its band's edge. Tunnelling or a crossing off the line can make a real activation energy far lower, and a repulsive centre's field adds to it. Marcus's is (released − λ)²/4λ, for the mean relaxation energy λ, where the two are within twofold. A capture is inverted if it releases more than the final charge's relaxation energy. Light's energies are vertical ones, between the level and that band's edge. They're given where they lie in the gap and both charges keep the carrier on the defect, and don't show that it glows. A width is at half height, for a Gaussian. It takes one vibration along the line for all those in the cell, and so is narrower than they would give wherever soft and stiff ones both take part. A cross-section is for direct capture by many phonons alone, into one final structure, and is the coefficient over √(3kT/m), with the density-of-states mass. It leaves out capture through excited or hydrogen-like states, other vibrations, Auger capture and light, so a real one can be far larger. The carrier is taken to be in its band, though many oxides trap holes by themselves. A host's atom between the sites, with an empty site beside it, has sometimes just swung aside by about 1 Å, with its bonds whole. A small v is a vacancy.", "notes_with_values_in_HSE06_unless_they_name_another_method": ["In this host HSE06 traps a hole with no defect, about 0.11 eV from its band's edge. So a defect binds one only by as much as its level is deeper than that.", "Some of these results are doubtful; see the notes after them."], "band_gap_eV": {"HSE06": 5.72, "DD-r²SCAN": 6.58, "HISS": 6.58, "r²SCAN": 4.59}, "level_above_valence_band_eV": {"HSE06": 1.84, "DD-r²SCAN": 2.24, "HISS": 2.32, "r²SCAN": 1.16}, "distance_between_the_minima_u½Å": {"HSE06": 3.13, "DD-r²SCAN": 3.18, "HISS": 3.21, "r²SCAN": 2.85}, "longest_move_of_an_atom_Å": {"HSE06": 0.34, "DD-r²SCAN": 0.35, "HISS": 0.36, "r²SCAN": 0.32}, "part_of_each_relaxation_energy_from_ions_beyond_the_cell_eV": 0.28, "states": [{"charge": 0, "net_spin_μB": 1, "structure_in_HSE06": "One Sc lies 0.33 Å from a 7-fold site of Hf, with 6 O at 2.05 to 2.38 Å and 1 S at 2.41 Å. One S lies 0.96 Å from a 3-fold site of O, with 8 O at 2.34 to 3.00 Å, 1 Sc at 2.41 Å and 3 Hf at 2.44 to 2.85 Å. Those two atoms are 2.41 Å apart. Only an atom's twelve nearest neighbours are counted, and others may be as near as the last.", "relaxation_energy_eV": {"HSE06": 1.04, "DD-r²SCAN": 1.06, "HISS": 1.1, "r²SCAN": 0.87}, "phonon_energy_meV": {"HSE06": 29, "DD-r²SCAN": 29, "HISS": 30, "r²SCAN": 27}, "Huang_Rhys_factor": {"HSE06": 29.0, "DD-r²SCAN": 30.0, "HISS": 31.0, "r²SCAN": 25.0}}, {"charge": -1, "net_spin_μB": 0, "structure_in_HSE06": "One Sc lies 0.36 Å from a 7-fold site of Hf, with 6 O at 2.02 to 2.60 Å and 1 S at 2.35 Å. One S lies 0.64 Å from a 3-fold site of O, with 1 Sc at 2.35 Å, 3 Hf at 2.38 to 3.05 Å and 8 O at 2.71 to 3.03 Å. Those two atoms are 2.35 Å apart. Only an atom's twelve nearest neighbours are counted, and others may be as near as the last.", "relaxation_energy_eV": {"HSE06": 1.48, "DD-r²SCAN": 1.53, "HISS": 1.61, "r²SCAN": 1.24}, "phonon_energy_meV": {"HSE06": 32, "DD-r²SCAN": 32, "HISS": 33, "r²SCAN": 32}, "Huang_Rhys_factor": {"HSE06": 41.0, "DD-r²SCAN": 42.0, "HISS": 43.0, "r²SCAN": 33.0}}], "electron_capture": {"reaction": "S_O–Sc_Hf(0) + e⁻ → S_O–Sc_Hf(-1)", "centre": "neutral", "energy_released_eV": {"HSE06": 3.88, "DD-r²SCAN": 4.34, "HISS": 4.26, "r²SCAN": 3.43}, "barrier_rests_on_an_extended_curve_in": "HSE06", "Marcus's_barrier_eV": {"HSE06": 1.37, "DD-r²SCAN": 1.79, "HISS": 1.56, "r²SCAN": 1.33}, "emitted_light_eV": {"HSE06": 2.41, "DD-r²SCAN": 2.8, "HISS": 2.65, "r²SCAN": 2.18}, "its_width_at_0_K_eV": {"HSE06": 0.61, "DD-r²SCAN": 0.62, "HISS": 0.64, "r²SCAN": 0.57}, "absorbed_light_that_frees_the_carrier_eV": {"HSE06": 4.92, "DD-r²SCAN": 5.39, "HISS": 5.36, "r²SCAN": 4.3}, "doubts_on_the_cross_section": "With the coupling at S_O–Sc_Hf(0) instead, HSE06 gives under 1e-24 cm².", "direct_multiphonon_cross_section_at_300_K_cm²": {"HSE06": 1.9e-23, "DD-r²SCAN": "under 1e-24", "HISS": 1.8e-24, "r²SCAN": 1e-22}, "in_HSE06": {"coupling_eV_per_u½Å": 0.028, "coupling_taken_at": "S_O–Sc_Hf(-1)", "Sommerfeld_factor_at_300_K": 1.0, "coefficient_at_300_K_cm³_per_s": 1.8e-16, "cross_section_cm²": {"150 K": "under 1e-24", "450 K": 9.4e-22}, "its_activation_energy_near_300_K_eV": 0.23}}, "hole_capture": {"reaction": "S_O–Sc_Hf(-1) + h⁺ → S_O–Sc_Hf(0)", "centre": "attractive", "energy_released_eV": {"HSE06": 1.84, "DD-r²SCAN": 2.24, "HISS": 2.32, "r²SCAN": 1.16}, "barrier_rests_on_an_extended_curve_in": "r²SCAN", "barrier_on_the_curves_eV": {"r²SCAN": 0.04}, "Marcus's_barrier_eV": {"HSE06": 0.07, "DD-r²SCAN": 0.17, "HISS": 0.17, "r²SCAN": 0.0}, "emitted_light_eV": {"HSE06": 0.8, "DD-r²SCAN": 1.19, "HISS": 1.22, "r²SCAN": 0.29}, "its_width_at_0_K_eV": {"HSE06": 0.44, "DD-r²SCAN": 0.43, "HISS": 0.44}, "absorbed_light_that_frees_the_carrier_eV": {"HSE06": 3.31, "DD-r²SCAN": 3.78, "HISS": 3.92, "r²SCAN": 2.4}, "doubts_on_the_cross_section": "With the coupling at S_O–Sc_Hf(-1) instead, HSE06 gives 7.4e-18 cm². An attractive centre often captures much faster through its hydrogen-like states. A value over 1.4e-14 cm² passes what s-wave scattering allows at 300 K, so it only shows that the capture is very fast.", "direct_multiphonon_cross_section_at_300_K_cm²": {"HSE06": 3.1e-16, "DD-r²SCAN": 9e-19, "HISS": 6.7e-19, "r²SCAN": 4.1e-14}, "its_range_among_the_hybrids_in_decades": 2.7, "in_HSE06": {"coupling_eV_per_u½Å": 0.013, "coupling_taken_at": "S_O–Sc_Hf(0)", "Sommerfeld_factor_at_300_K": 15.0, "coefficient_at_300_K_cm³_per_s": 2e-09, "cross_section_cm²": {"150 K": 3.2e-16, "450 K": 4.5e-16}, "its_activation_energy_near_300_K_eV": 0.01}}, "agreement_between_methods": {"the_level_lies": {"in the gap's lower half": "HSE06, DD-r²SCAN, HISS and r²SCAN"}, "the_lower_barrier_on_the_curves_is": {"the hole's": "HSE06, DD-r²SCAN, HISS and r²SCAN"}, "the_electron's_capture_is": {"inverted": "HSE06, DD-r²SCAN, HISS and r²SCAN"}, "the_hole's_capture_is": {"inverted": "HSE06, DD-r²SCAN, HISS and r²SCAN"}, "range_of_λ_among_the_hybrids_as_percent_of_its_mean": 7}, "atoms_in_HSE06": {"orbital_that_takes_the_carrier": "By Löwdin's projections at x = 0.5 and one k-point, which can make like atoms differ, it has 51% on S1 (mostly p) and 17% on O4 (mostly p), and 2% on the half of the atoms that is furthest from the defect.", "bonds_and_near_distances_that_change_most_Å_from_0_to_-1": ["S1–O4 2.34 → 2.78", "Hf3–S1 2.851 → 2.521", "Hf2–S1 2.786 → 3.054", "O6–Sc1 2.383 → 2.599", "Hf5–S1 3.480 → 3.618", "O8–Hf6 2.255 → 2.163", "Hf4–O6 2.241 → 2.160"], "columns": "atom | place at x = 0, in Å from the defect's middle | move to x = 1, in Å | moments at x = 0 and 1, in μB | Bader charges likewise", "nearest_atoms": ["Sc1 | -0.53 -1.08 -0.03 | 0.04 -0.02 0.09 | 0.03 0.00 | 2.11 2.10", "S1 | 0.53 1.08 0.03 | 0.00 -0.09 -0.33 | 0.48 0.00 | -0.79 -1.19", "O1 | -1.09 -2.35 -1.53 | 0.01 0.03 0.02 | 0.00 0.00 | -1.40 -1.41", "O3 | 1.36 -1.88 0.17 | -0.01 -0.04 0.06 | 0.00 0.00 | -1.36 -1.36", "O4 | 0.30 -0.30 1.90 | -0.08 -0.11 0.17 | 0.27 0.00 | -1.22 -1.35", "O5 | -2.05 0.28 0.93 | 0.01 -0.02 -0.01 | 0.00 0.00 | -1.41 -1.41", "O6 | -1.47 0.23 -1.78 | -0.12 0.04 -0.07 | 0.01 0.00 | -1.41 -1.40", "Hf1 | 2.77 1.88 -0.51 | -0.04 0.00 -0.01 | 0.02 0.00 | 2.68 2.66", "O7 | 1.53 3.51 0.09 | 0.00 0.00 0.01 | 0.02 0.00 | -1.35 -1.36", "Hf2 | -0.80 1.35 2.46 | 0.03 -0.06 -0.01 | 0.00 0.00 | 2.76 2.76", "O8 | -0.99 2.92 -1.52 | -0.06 0.07 -0.05 | 0.04 0.00 | -1.40 -1.41", "Hf3 | 0.02 1.39 -2.76 | 0.02 0.00 0.02 | 0.04 0.00 | 2.73 2.70", "Hf4 | -2.55 1.74 -0.52 | 0.03 -0.01 -0.03 | 0.00 0.00 | 2.78 2.78", "Hf5 | 2.10 -1.27 2.06 | -0.05 0.01 0.04 | 0.01 0.00 | 2.77 2.76", "Hf6 | -2.17 3.96 -3.14 | 0.00 0.01 0.00 | 0.00 0.00 | 2.77 2.77"]}, "curves_in_HSE06": {"columns": "x | Q in u½Å | the cell's energy in eV above its own minimum, of S_O–Sc_Hf(0) | of S_O–Sc_Hf(-1). Brackets mark a point that the curve leaves out, as one charge's electrons are changing their state there or before it, and a dash one that wasn't obtained.", "points": ["-1.43 | -4.49 | 2.586 | (6.816)", "-1.08 | -3.38 | 1.415 | (5.275)", "-0.74 | -2.31 | 0.625 | 3.707", "-0.40 | -1.24 | 0.167 | 2.358", "0.00 | 0.00 | 0.000 | 1.192", "0.25 | 0.78 | 0.058 | 0.666", "0.50 | 1.57 | 0.217 | 0.296", "0.75 | 2.35 | 0.457 | 0.074", "1.00 | 3.13 | 0.751 | 0.000", "1.34 | 4.21 | 1.258 | 0.147", "1.69 | 5.29 | (2.009) | 0.619", "2.02 | 6.32 | – | 1.428", "2.34 | 7.33 | – | 2.637"]}, "host_crystal": {"primitive_cell_Å": ["5.1136 0.0000 -0.0068", "0.0000 5.1816 0.0000", "-0.8647 0.0000 5.2237"], "supercell_matrix": [[-1, 2, -1], [1, 2, 1], [2, -1, -1]], "nearest_image_Å": 12.4, "means_over_directions_in_r²SCAN": {"optical_permittivity": 4.55, "static_permittivity": 17.6, "mean_longitudinal_optical_phonon_meV": 83}, "masses_of_one_band_and_valley_in_HSE06": {"electron": {"density_of_states": 1.6, "harmonic_mean": 1.3}, "hole": {"density_of_states": 3.1, "harmonic_mean": 2.7}}}, "notes_on_the_results": {"notes_with_values_in_HSE06_unless_they_name_another_method": ["S_O–Sc_Hf(0) is never the lowest charge (a negative U), by at least 0.54 eV: +1 and -1 are equal at 2.37 eV from the valence band's edge."]}, "run_times": ["HSE06 relaxation and search for lower electronic states in our DFT code, 3 runs (144 atoms): 31 to 40 s each on one H100.", "HSE06 in our DFT code: both charges' relaxations, the points of both curves, and the searches for lower electronic states (144 atoms): 242 s on one H100.", "HSE06 relaxation of the perfect supercell, and band edges in the primitive cell, in our DFT code (144 atoms): 19 s on one H200.", "HSE06 electron–phonon couplings with the band edges in our DFT code (144 atoms): 166 s on one H100.", "DD-r²SCAN in our DFT code: both charges' relaxations, the points of both curves, and the searches for lower electronic states (144 atoms): 354 s on one H100.", "DD-r²SCAN relaxation of the perfect supercell, and band edges in the primitive cell, in our DFT code (144 atoms): 17 s on one H200.", "HISS in our DFT code: both charges' relaxations, the points of both curves, and the searches for lower electronic states (144 atoms): 404 s on one H100.", "HISS relaxation of the perfect supercell, and band edges in the primitive cell, in our DFT code (144 atoms): 49 s on one H200.", "r²SCAN in our DFT code: both charges' relaxations, the points of both curves, and the searches for lower electronic states (144 atoms): 994 s on 32 vCPUs (Intel Xeon 6975P-C).", "r²SCAN relaxation of the perfect supercell, and band edges in the primitive cell, in our DFT code (144 atoms): 20 s on 32 vCPUs (AMD EPYC)."]}